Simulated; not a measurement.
{"material": "amorphous SiO₂/largely crystalline HfO₂ with an oxide layer of 75% Gd and 25% Ca", "family": "dipole layers between amorphous silica and largely crystalline hafnia", "design": {"dopant": "Gd", "codopant": "Ca", "share": 25}, "added_cations_1e14_per_cm2": {"Ca": 1.81, "Gd": 5.44}, "method": "Learned potentials made this structure. NEP89 quenched the two films, and PET-MAD relaxed them, and then, with every mass set to 25 u, melted the middle of the stack at 5000 K, held it at 3200 K for 4.5 ps, cooled it to 1400 K in 9 ps and then to 100 K, and relaxed it. r²SCAN in VASP at 420 eV (PAW, Γ point, dipole correction) then relaxed it for up to 12 steps, towards 0.12 eV/Å. Atoms tagged 0 stayed where the potentials put them, and those tagged 2 moved as one body. A threshold shift is the vacuum step of a blank, which is the same stack with a layer of HfO₂, less this stack's. The learned potential is poor for open 4f shells, so it melted Y in place of Gd, and only the DFT relaxation tells the two apart. There Gd is trivalent, with its 4f electrons held in the core, so their levels are left out of the gap. Our DFT code has no PAW file of Eu, Gd or Yb with 4f in the core, so VASP calculated these cells. The undoped ones are our DFT code's.", "check_against_measurements": "This method missed its check: for six elements, differences between mean shifts were 0.32 V off, where 0.25 was allowed and predicting no change gives 0.44. That supports a large change's direction, and not its size. The other quantities are unchecked. No measured shift was compared for Ca. Measured with Gd alone, in other stacks: about −0.35 V from a cap of unknown dose, though +0.11 V without the gate's silicon overlayer (Caraveo-Frescas et al., Applied Physics Letters, 2012).", "limits": "There is no silicon channel, gate metal or fixed charge, and the layer was put at the interface by hand. The potentials have no explicit long-range electrostatics. PET-MAD's energies favour large dipoles more than r²SCAN's do, so it probably exaggerates differences between layers. The slab's free faces can set its gap. The melt's height is fixed by an assumed volume for each oxide, which the added thickness mostly repeats.", "note": "This is one small glass. Its step scatters from glass to glass by 0.6 to 1.2 V, depending on the layer, so only the mean of many is a prediction. A state's shares are of its weight inside VASP's PAW spheres, and another division would give other shares.", "zero_of_the_shifts": "The blank only adds HfO₂ to HfO₂, which should shift nothing, yet its vacuum step lies 0.26 ± 0.05 V from that of the stack with no layer, for an unknown cause. So the zero of these shifts is unsure by about that much, and those from the blank were mostly more negative than the measured ones.", "threshold_shift_of_all_cells_V": {"mean": -0.67, "standard_error": 0.079, "cells": 127, "mean_from_the_stack_with_no_layer": -0.409}, "r2SCAN": {"vacuum_step_hafnia_less_silica_eV": -2.335, "slab_gap_eV": 3.667, "highest_filled_state_shares": {"Si": 0.01, "O": 0.97, "Hf": 0.0, "Gd": 0.02, "Ca": 0.01}, "lowest_empty_state_shares": {"Si": 0.0, "O": 0.18, "Hf": 0.66, "Gd": 0.14, "Ca": 0.02}, "threshold_shift_V": 0.807, "largest_force_left_eV_per_angstrom": 0.228, "dopants": {"Ca": {"effective_coordination_number": 5.05, "oxygen_bond_angstrom": 2.369, "share_of_its_oxygens_on_Si": 0.55, "share_of_its_oxygens_on_Hf": 0.45}, "Gd": {"effective_coordination_number": 5.7, "oxygen_bond_angstrom": 2.283, "share_of_its_oxygens_on_Si": 0.4, "share_of_its_oxygens_on_Hf": 0.6}}, "Si_O_Si_bridges": 43, "oxygens_on_one_Si": 10, "O_O_bonds": 0}, "structure_from_the_learned_potentials": {"cell_angstrom": [10.5, 10.5, 29.0], "elements": "Si O O O O O O O O O Si O Si O O Si Si Si O O O O Si O O O O O Si O O Si O O O Si Si O O O O O O O O Si O Si O O Si Si Si O Si Si Si Si O O Si O O Si O O O Si O O Si O O O Hf Hf Hf O O Hf Hf O O O O Hf O O O Hf O O Hf O O O Hf O O Hf Hf Hf O Hf O O O O Hf O Hf O O O Hf Hf O O O O Hf O Hf O Hf O O O O Hf O O O O O O O Hf O O O O Hf Hf O Gd O Gd O O O O Gd Gd Gd O O Ca Gd O O O Ca", "tags": "1011111110001011000010010010010011111100010010001011111110001100110001112112111111112222111212121212212112212222211121222121221212221121112112221111111111111111111", "positions_angstrom": [[6.942, 4.445, 11.617], [1.604, 3.578, 8.566], [8.99, 1.762, 9.4], [0.285, 3.077, 10.774], [7.16, 5.897, 12.394], [8.059, 9.894, 9.971], [6.649, 0.561, 12.135], [6.023, 4.699, 10.277], [5.528, 9.312, 10.453], [5.848, 6.997, 8.929], [1.526, 3.075, 7.033], [8.261, 9.441, 5.302], [9.325, 2.403, 10.835], [1.726, 1.472, 6.968], [9.986, 6.69, 11.713], [9.922, 6.661, 10.133], [8.939, 3.014, 5.948], [4.393, 4.19, 6.975], [9.164, 0.213, 7.425], [5.529, 4.785, 5.917], [3.71, 0.63, 10.561], [5.599, 0.946, 6.131], [9.341, 0.075, 5.807], [0.223, 9.637, 13.108], [7.541, 5.536, 7.486], [2.897, 3.779, 6.37], [3.856, 0.604, 13.422], [0.413, 10.182, 5.546], [8.28, 0.438, 8.746], [9.119, 7.419, 17.924], [4.138, 5.215, 8.208], [7.196, 8.347, 5.934], [10.275, 5.24, 9.418], [7.458, 8.542, 12.07], [0.622, 10.077, 10.358], [0.317, 0.136, 11.862], [1.362, 9.011, 9.361], [6.189, 3.673, 12.83], [1.435, 9.415, 7.786], [3.192, 10.084, 5.897], [8.231, 4.339, 5.245], [9.548, 1.169, 11.883], [5.116, 2.912, 7.671], [6.744, 0.899, 8.46], [8.388, 6.902, 9.66], [7.1, 5.345, 5.927], [7.702, 2.66, 6.972], [7.386, 6.855, 8.43], [2.92, 8.82, 9.792], [7.171, 6.848, 5.246], [0.937, 4.236, 9.879], [5.0, 5.754, 9.513], [3.231, 1.128, 12.013], [8.24, 3.549, 11.251], [4.203, 9.817, 9.709], [7.471, 7.365, 13.144], [6.918, 9.788, 11.184], [1.708, 10.411, 6.529], [7.702, 8.119, 7.464], [9.097, 1.572, 5.156], [3.154, 3.648, 13.303], [2.216, 7.309, 12.372], [4.488, 10.1, 8.126], [6.295, 1.896, 7.269], [0.49, 7.675, 9.433], [1.638, 1.025, 12.26], [5.653, 8.899, 5.952], [4.717, 10.113, 6.517], [10.487, 3.394, 6.459], [1.976, 5.016, 10.832], [2.876, 6.089, 11.641], [4.092, 6.419, 10.648], [4.666, 5.919, 23.843], [1.118, 5.95, 20.223], [4.968, 5.881, 18.243], [6.105, 9.422, 22.317], [0.096, 2.54, 17.908], [7.343, 5.064, 15.461], [4.221, 6.131, 16.229], [7.706, 0.696, 19.755], [2.53, 7.68, 19.805], [6.285, 2.248, 15.941], [6.234, 7.431, 14.226], [6.356, 5.888, 20.043], [2.224, 5.921, 23.792], [0.854, 2.422, 22.312], [9.917, 9.421, 23.843], [4.99, 0.672, 22.026], [3.656, 5.913, 19.782], [7.714, 3.473, 16.492], [8.792, 9.512, 19.435], [10.239, 7.672, 22.029], [5.057, 9.426, 18.674], [4.991, 7.67, 22.03], [3.769, 0.404, 18.089], [10.24, 4.172, 22.027], [2.5, 7.555, 16.397], [2.224, 2.422, 23.785], [1.435, 6.267, 15.418], [8.77, 4.17, 23.42], [6.108, 2.421, 22.322], [7.712, 4.147, 19.712], [9.917, 5.921, 23.843], [7.728, 7.657, 19.64], [3.806, 4.151, 17.959], [4.99, 4.17, 22.029], [2.266, 0.669, 21.83], [9.064, 4.396, 18.008], [0.856, 5.922, 22.317], [2.224, 9.425, 23.79], [3.518, 4.169, 23.418], [7.475, 2.424, 23.799], [7.518, 4.167, 21.836], [6.458, 4.196, 18.059], [2.524, 4.082, 19.7], [10.302, 5.895, 18.639], [7.518, 0.677, 21.836], [1.58, 2.34, 16.542], [7.517, 7.671, 21.835], [4.665, 9.42, 23.841], [3.518, 0.67, 23.415], [8.837, 2.267, 19.315], [6.104, 5.92, 22.319], [6.356, 7.674, 18.083], [3.519, 7.67, 23.419], [7.475, 9.425, 23.79], [6.37, 9.295, 20.237], [2.268, 4.173, 21.831], [1.126, 9.245, 20.078], [8.77, 7.671, 23.419], [9.918, 2.42, 23.84], [10.239, 0.671, 22.025], [1.317, 7.352, 18.078], [4.168, 3.479, 14.611], [4.666, 2.419, 23.844], [3.595, 2.358, 19.831], [0.804, 0.7, 18.394], [2.411, 0.688, 19.678], [7.475, 5.922, 23.792], [1.554, 9.214, 16.018], [8.884, 5.93, 20.062], [2.268, 7.671, 21.835], [0.855, 9.421, 22.315], [8.771, 0.671, 23.42], [9.308, 2.277, 16.425], [2.396, 4.233, 16.013], [8.758, 7.396, 14.135], [5.064, 2.255, 18.14], [6.434, 0.436, 18.243], [6.41, 2.464, 20.161], [3.659, 9.411, 20.13], [1.102, 2.559, 20.106], [5.504, 5.372, 14.268], [0.056, 9.249, 18.102], [5.741, 1.731, 13.717], [1.164, 4.401, 18.097], [3.569, 5.191, 12.88], [1.622, 0.85, 14.764], [0.371, 7.502, 13.456], [3.612, 2.725, 12.051], [3.811, 7.853, 18.081], [1.735, 3.434, 13.972], [7.649, 7.216, 16.077]]}, "structure_after_r2SCAN": {"cell_angstrom": [10.5, 10.5, 29.0], "elements": "Si O O O O O O O O O Si O Si O O Si Si Si O O O O Si O O O O O Si O O Si O O O Si Si O O O O O O O O Si O Si O O Si Si Si O Si Si Si Si O O Si O O Si O O O Si O O Si O O O Hf Hf Hf O O Hf Hf O O O O Hf O O O Hf O O Hf O O O Hf O O Hf Hf Hf O Hf O O O O Hf O Hf O O O Hf Hf O O O O Hf O Hf O Hf O O O O Hf O O O O O O O Hf O O O O Hf Hf O Gd O Gd O O O O Gd Gd Gd O O Ca Gd O O O Ca", "tags": "1011111110001011000010010010010011111100010010001011111110001100110001112112111111112222111212121212212112212222211121222121221212221121112112221111111111111111111", "positions_angstrom": [[6.959, 4.314, 11.497], [1.604, 3.578, 8.566], [9.032, 1.728, 9.393], [0.353, 2.988, 10.804], [7.18, 5.743, 12.303], [8.071, 9.814, 9.901], [6.692, 0.42, 12.014], [6.097, 4.626, 10.142], [5.519, 9.171, 10.403], [5.848, 6.997, 8.929], [1.526, 3.075, 7.033], [8.261, 9.441, 5.302], [9.383, 2.325, 10.835], [1.726, 1.472, 6.968], [10.05, 6.652, 11.646], [9.925, 6.584, 10.071], [8.939, 3.014, 5.948], [4.393, 4.19, 6.975], [9.164, 0.213, 7.425], [5.529, 4.785, 5.917], [3.65, 0.45, 10.468], [5.599, 0.946, 6.131], [9.341, 0.075, 5.807], [0.186, 9.523, 13.104], [7.541, 5.536, 7.486], [2.897, 3.779, 6.37], [3.821, 0.373, 13.301], [0.413, 10.182, 5.546], [8.28, 0.438, 8.746], [9.096, 6.921, 17.73], [4.138, 5.215, 8.208], [7.196, 8.347, 5.934], [10.179, 5.104, 9.446], [7.454, 8.397, 11.982], [0.586, 9.857, 10.346], [0.277, -0.023, 11.813], [1.364, 8.865, 9.299], [6.145, 3.502, 12.642], [1.435, 9.415, 7.786], [3.192, 10.084, 5.897], [8.231, 4.339, 5.245], [9.55, 1.051, 11.841], [5.116, 2.912, 7.671], [6.744, 0.899, 8.46], [8.39, 6.884, 9.655], [7.1, 5.345, 5.927], [7.702, 2.66, 6.972], [7.386, 6.855, 8.43], [2.928, 8.626, 9.706], [7.171, 6.848, 5.246], [0.914, 4.177, 9.878], [5.038, 5.714, 9.483], [3.19, 0.934, 11.909], [8.303, 3.467, 11.236], [4.194, 9.655, 9.648], [7.453, 7.213, 13.04], [6.926, 9.64, 11.081], [1.708, 10.411, 6.529], [7.702, 8.119, 7.464], [9.097, 1.572, 5.156], [3.115, 3.429, 13.148], [2.315, 7.216, 12.422], [4.488, 10.1, 8.126], [6.295, 1.896, 7.269], [0.515, 7.508, 9.29], [1.61, 0.844, 12.179], [5.653, 8.899, 5.952], [4.717, 10.113, 6.517], [10.487, 3.394, 6.459], [1.952, 5.022, 10.77], [2.906, 5.996, 11.623], [4.177, 6.298, 10.698], [4.66, 5.421, 23.572], [1.104, 5.478, 19.98], [4.963, 5.411, 18.06], [6.099, 8.924, 22.045], [0.104, 2.071, 17.662], [7.374, 4.726, 15.291], [4.205, 5.721, 16.049], [7.67, 0.206, 19.493], [2.518, 7.209, 19.56], [6.307, 1.897, 15.772], [6.207, 7.233, 14.121], [6.336, 5.407, 19.812], [2.218, 5.423, 23.52], [0.848, 1.923, 22.04], [9.911, 8.923, 23.572], [4.984, 0.174, 21.754], [3.631, 5.444, 19.566], [7.762, 3.106, 16.269], [8.756, 9.03, 19.193], [10.233, 7.173, 21.757], [5.036, 8.946, 18.448], [4.985, 7.172, 21.758], [3.737, -0.106, 17.83], [10.234, 3.674, 21.756], [2.522, 7.118, 16.189], [2.218, 1.923, 23.513], [1.389, 5.868, 15.3], [8.765, 3.672, 23.149], [6.102, 1.923, 22.05], [7.718, 3.651, 19.464], [9.911, 5.422, 23.571], [7.721, 7.174, 19.407], [3.821, 3.715, 17.76], [4.984, 3.672, 21.757], [2.26, 0.171, 21.558], [9.081, 3.91, 17.804], [0.85, 5.424, 22.046], [2.218, 8.927, 23.518], [3.512, 3.67, 23.146], [7.469, 1.926, 23.528], [7.512, 3.668, 21.565], [6.484, 3.764, 17.834], [2.524, 3.599, 19.457], [10.299, 5.421, 18.421], [7.512, 0.178, 21.565], [1.597, 1.879, 16.354], [7.511, 7.173, 21.564], [4.659, 8.922, 23.569], [3.512, 0.171, 23.143], [8.804, 1.769, 19.049], [6.099, 5.422, 22.047], [6.338, 7.202, 17.882], [3.513, 7.171, 23.147], [7.469, 8.926, 23.518], [6.354, 8.818, 19.992], [2.262, 3.674, 21.559], [1.116, 8.767, 19.824], [8.764, 7.172, 23.148], [9.913, 1.921, 23.569], [10.233, 0.172, 21.754], [1.317, 6.89, 17.851], [4.143, 3.193, 14.44], [4.66, 1.92, 23.572], [3.565, 1.87, 19.559], [0.789, 0.23, 18.156], [2.4, 0.205, 19.415], [7.469, 5.424, 23.52], [1.501, 8.714, 15.719], [8.866, 5.437, 19.827], [2.262, 7.172, 21.563], [0.849, 8.923, 22.044], [8.765, 0.172, 23.148], [9.31, 1.852, 16.187], [2.37, 3.839, 15.834], [8.733, 7.246, 14.043], [5.062, 1.776, 17.836], [6.415, -0.076, 17.985], [6.401, 1.972, 19.9], [3.645, 8.944, 19.897], [1.093, 2.075, 19.862], [5.494, 5.128, 14.121], [0.023, 8.773, 17.824], [5.725, 1.519, 13.57], [1.15, 3.928, 17.901], [3.521, 4.988, 12.811], [1.648, 0.398, 14.579], [0.389, 7.358, 13.456], [3.592, 2.524, 11.901], [3.804, 7.382, 17.886], [1.69, 3.198, 13.794], [7.636, 6.885, 15.921]]}, "run_times": ["melt and quench of 2 cells with the learned potential PET-MAD, 64 runs (163 atoms): 2,271 to 5,568 s each on 4 vCPUs (AMD EPYC, Intel Xeon).", "r²SCAN relaxation in VASP, 127 runs (163 atoms): 936 to 10,244 s each on 16 vCPUs (AMD EPYC, Intel Xeon).", "HSE06 single point in VASP, 4 runs (163 atoms): 1,462 to 2,427 s each on 16 vCPUs (AMD EPYC, Intel Xeon)."]}